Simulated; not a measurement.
{"formula": "LuBi2O4Cl", "space_group": "P4/mmm", "property": "elastic stiffness", "method": {"name": "r²SCAN, from the stresses under strains of about 1% with the atoms relaxed, at 0 K", "program": "dft", "known_error": "In our tests of r²SCAN on semiconductors and insulators without moments, the bulk modulus was typically 6% from the measured one (167 crystals), and the shear modulus 4%, mostly too high (57)."}, "notes": ["The constants are the independent ones, in Voigt's notation, with x along a and y in the plane of a and b.", "The first three moduli are a polycrystal's, as Hill's means of Reuss's and Voigt's bounds, and they give the sound speeds and the Debye temperature. The hydrostatic bulk modulus is a single crystal's, in the limit of zero pressure. The minimum conductivity is Cahill's estimate of what vibrations alone would carry in the same solid fully disordered, at high temperature, and isn't the crystal's.", "An elastically stable crystal can still have unstable vibrations.", "The values leave out spin–orbit coupling.", "The remaining notes are on the crystal's structure and ground state.", "The gap in r²SCAN is typically 20 to 30% too narrow, by our tests.", "With spin–orbit coupling a gap in r²SCAN is usually too narrow, so it needn't be nearer the real one than the gap without."], "values": {"bulk_modulus_GPa": 79.9, "shear_modulus_GPa": 43.1, "young_modulus_GPa": 110, "poisson_ratio": 0.27, "elastically_stable": true, "elastic_constants_GPa": {"C11": 184, "C12": 102, "C13": 32.5, "C33": 92.4, "C44": 25.3, "C66": 97.4}, "density_g_per_cm3": 8.76, "hydrostatic_bulk_modulus_GPa": 71.4, "bulk_modulus_bounds_GPa": [71.4, 88.4], "shear_modulus_bounds_GPa": [36.9, 49.2], "universal_anisotropy_index": 1.9, "bulk_over_shear_modulus": 1.86, "young_moduli_along_x_y_z_GPa": [125, 125, 85.0], "linear_compressibilities_along_x_y_z_per_TPa": [2.46, 2.46, 9.09], "longitudinal_sound_speed_km_per_s": 3.96, "transverse_sound_speed_km_per_s": 2.22, "mean_sound_speed_km_per_s": 2.47, "debye_temperature_K": 289, "minimum_lattice_thermal_conductivity_W_per_m_K": 0.72}, "structure": {"cell": {"a": 3.83, "c": 8.951}, "sites": [["Lu", "1a", 0, 0, 0], ["Bi", "2h", 0.5, 0.5, 0.2757], ["O", "4i", 0, 0.5, 0.1503], ["Cl", "1b", 0, 0, 0.5]], "relaxed_in": "r²SCAN", "starting_structure": "a measured one from the Crystallography Open Database"}, "ground_state": {"method": "r²SCAN", "program": "dft", "energy_above_hull_meV_per_atom": 0, "magnetic_order": "none"}, "run_times": {"this_property": ["r²SCAN relaxation in a fixed cell for the elastic constants, 5 runs (8 atoms, 128 k-points): from 10 s (1 step) to 23 s (5 steps) on 4 vCPUs (AMD EPYC), summing to 87 s."]}}